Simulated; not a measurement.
{"material": "amorphous Tm₀.₇Al₀.₃O₀.₉₁N₀.₃₉ on Si", "family": "amorphous insulators on silicon, germanium and other cubic channels", "design": {"channel": "Si", "host": "Tm", "guest": "Al", "share": 0.3, "nitrogen": 0.3}, "what": "one cell of amorphous Tm₀.₇Al₀.₃O₀.₉₁N₀.₃₉", "formula": "Al14Tm32N18O42", "method": "Quenched from the melt with the learned potential PET-MAD, which also gave the vibrations, and relaxed with its cell in r²SCAN (our DFT code). The gap with vibrations is from one snapshot, so its difference from the gap at rest is noisy. A gap is at Γ. It passes over one filled level for every 20 anions, and up to as many empty ones that are spread over fewer than ten atoms. The optical permittivity is from r²SCAN in VASP.", "check_against_measurements": {"summary": "This method failed its check, against internal photoemission from one group on 12 channels and photoemission from seven groups on silicon. Between channels, a change in the insulator's conduction edge over the channel's valence edge was 0.68 eV off (root mean square), where 0.5 was allowed and predicting no change gives 0.70. A change of insulator was 0.69 eV off for electrons, against 0.64, and 0.87 for holes, against 0.92. Without silica, both were about twice as far off as predicting no change. Against internal photoemission, the conduction edges of insulators other than silica lay 0.5 eV too low on silicon, on average, and 0.5 eV too high on germanium. Barriers for holes were 0.7 eV too high on average, and Al₂O₃'s and HfO₂'s on silicon 0.9 to 2.3 eV too high. Nine of the alloy channels weren't compared, SiGe among them. The channel's gap, which the barrier for electrons subtracts, is unchecked, as are the density, the permittivity and the bonds.", "properties": {}}, "known_limit": "Where our DFT code holds a lanthanide's 4f shell in the core, it uses pslibrary's PAW files with an added f projector. That projector was set by agreement with VASP, so a repeat in VASP isn't wholly independent.", "caveats": ["The learned potential treated Tm as Lu. DFT has Tm with its 4f shell in the core, so the edges leave out any 4f levels.", "By our own rule, a cell is partly crystallised if its cations' strongest Bragg peak is over half a perfect crystal's. Glassy ones have 0.15 to 0.4 of it, and some lie between.", "The hybrid's gaps of these glasses can miss those of real films by about 2 eV either way. Silica's is 9.9 eV against a measured 8.9 (Afanas'ev and Stesmans, 2000)."], "quench_ps": 14.1, "partly_crystallised": false, "density_g_cm3": 7.715, "optical_permittivity_zz": 4.172, "gap_ev": {"r2scan": 2.975, "hse06": 3.733, "dielectric_dependent_pbe0": 4.378, "dielectric_dependent_pbe0_with_vibrations": 4.22}, "cations": {"Al": {"anions_around": 4.071, "median_bond_angstrom": 1.817}, "Tm": {"anions_around": 5.969, "median_bond_angstrom": 2.267}}, "largest_force_left_ev_angstrom": 0.015, "structure_from_learned_potential": {"lattice_angstrom": [[11.28, 0.0, 0.0], [0.0, 11.28, 0.0], [0.0, 0.0, 11.28]], "sites_fractional": [["O", 0.713, 0.5178, 0.8567], ["O", 0.7366, 0.4126, 0.3931], ["O", 0.8158, 0.9676, 0.884], ["Tm", 0.9822, 0.9322, 0.9819], ["N", 0.6439, 0.1565, 0.129], ["O", 0.1438, 0.0618, 0.5454], ["Tm", 0.4417, 0.7677, 0.9413], ["Tm", 0.2486, 0.0304, 0.0446], ["Tm", 0.7053, 0.8367, 0.9408], ["O", 0.8631, 0.0929, 0.6709], ["Tm", 0.6213, 0.4912, 0.0285], ["O", 0.0057, 0.5251, 0.2582], ["N", 0.8009, 0.4669, 0.1095], ["Tm", 0.3007, 0.7218, 0.3963], ["Tm", 0.1078, 0.4526, 0.4031], ["O", 0.3467, 0.1392, 0.7643], ["Al", 0.6945, 0.077, 0.6627], ["Tm", 0.1884, 0.5409, 0.9066], ["O", 0.1938, 0.8819, 0.3907], ["O", 0.4065, 0.5468, 0.5856], ["Al", 0.4999, 0.2445, 0.1121], ["Al", 0.3911, 0.6807, 0.667], ["Tm", 0.3725, 0.5436, 0.1648], ["Tm", 0.3734, 0.3098, 0.8798], ["N", 0.5299, 0.3964, 0.1885], ["N", 0.2568, 0.7178, 0.9689], ["Tm", 0.3081, 0.0242, 0.3232], ["O", 0.0702, 0.2202, 0.7038], ["O", 0.4658, 0.3423, 0.7033], ["N", 0.0397, 0.3016, 0.128], ["Al", 0.1219, 0.2211, 0.552], ["O", 0.8985, 0.2391, 0.8975], ["O", 0.9994, 0.583, 0.7747], ["O", 0.7264, 0.9193, 0.6058], ["Tm", 0.7209, 0.3268, 0.2208], ["N", 0.6477, 0.1795, 0.5439], ["Al", 0.2493, 0.7892, 0.1184], ["N", 0.5427, 0.9442, 0.9286], ["O", 0.8366, 0.3359, 0.6766], ["Al", 0.0678, 0.9396, 0.4664], ["N", 0.427, 0.1811, 0.2615], ["O", 0.409, 0.7788, 0.5454], ["O", 0.6768, 0.8784, 0.1226], ["Tm", 0.4491, 0.1851, 0.5923], ["Tm", 0.7468, 0.1311, 0.9606], ["Al", 0.4274, 0.3333, 0.3163], ["Al", 0.6493, 0.6313, 0.7561], ["N", 0.3611, 0.9025, 0.1607], ["O", 0.4836, 0.3518, 0.4567], ["N", 0.5078, 0.6958, 0.7806], ["Tm", 0.0794, 0.6737, 0.6086], ["O", 0.5286, 0.0201, 0.6865], ["Tm", 0.8205, 0.2658, 0.4891], ["Tm", 0.0166, 0.7048, 0.1671], ["O", 0.532, 0.6568, 0.0736], ["O", 0.7938, 0.176, 0.3214], ["Tm", 0.6051, 0.755, 0.2594], ["Tm", 0.8618, 0.5177, 0.6607], ["N", 0.982, 0.832, 0.554], ["O", 0.3089, 0.9307, 0.852], ["O", 0.243, 0.7068, 0.7226], ["O", 0.5579, 0.3383, 0.9367], ["Tm", 0.5919, 0.1196, 0.3672], ["Al", 0.9958, 0.1952, 0.0138], ["O", 0.0306, 0.5527, 0.028], ["O", 0.1073, 0.1064, 0.9404], ["O", 0.6928, 0.6776, 0.4139], ["O", 0.877, 0.748, 0.2824], ["Tm", 0.8446, 0.5688, 0.358], ["O", 0.9469, 0.9858, 0.3625], ["Al", 0.3384, 0.4162, 0.6363], ["Tm", 0.8919, 0.898, 0.7114], ["N", 0.0677, 0.891, 0.8087], ["Tm", 0.8821, 0.6028, 0.9232], ["O", 0.1941, 0.6025, 0.4806], ["O", 0.4362, 0.042, 0.4635], ["O", 0.2631, 0.4373, 0.7698], ["Tm", 0.5446, 0.9028, 0.537], ["Tm", 0.5219, 0.0014, 0.1073], ["O", 0.8896, 0.7635, 0.0191], ["N", 0.6427, 0.9303, 0.3556], ["Tm", 0.1661, 0.0595, 0.7549], ["N", 0.9571, 0.5448, 0.5087], ["Tm", 0.8201, 0.844, 0.4433], ["O", 0.2594, 0.3036, 0.5544], ["O", 0.2873, 0.4083, 0.2873], ["O", 0.4623, 0.6372, 0.3251], ["O", 0.7777, 0.7248, 0.7858], ["O", 0.1124, 0.8671, 0.1051], ["Tm", 0.0046, 0.159, 0.2751], ["Al", 0.2037, 0.808, 0.8382], ["Tm", 0.6442, 0.3483, 0.7572], ["Al", 0.4439, 0.0195, 0.8205], ["O", 0.673, 0.1684, 0.7941], ["Al", 0.9663, 0.4442, 0.1264], ["N", 0.0241, 0.2724, 0.4351], ["Tm", 0.7915, 0.0015, 0.2219], ["O", 0.6698, 0.5336, 0.6333], ["N", 0.3794, 0.1664, 0.0239], ["O", 0.2245, 0.672, 0.2179], ["Tm", 0.2377, 0.2907, 0.1425], ["Al", 0.9198, 0.2198, 0.7442], ["O", 0.1794, 0.1081, 0.2089], ["Tm", 0.5631, 0.5257, 0.468], ["N", 0.9068, 0.0814, 0.0929], ["N", 0.2972, 0.4309, 0.0222]]}, "structure_after_r2scan": {"lattice_angstrom": [[11.137, 0.074, -0.038], [0.074, 11.261, -0.022], [-0.038, -0.022, 11.511]], "sites_fractional": [["O", 0.7123, 0.5201, 0.8589], ["O", 0.7367, 0.413, 0.3923], ["O", 0.813, 0.964, 0.8803], ["Tm", 0.9812, 0.9331, 0.9793], ["N", 0.6415, 0.1539, 0.1334], ["O", 0.1432, 0.0607, 0.5523], ["Tm", 0.4397, 0.773, 0.9474], ["Tm", 0.2512, 0.036, 0.038], ["Tm", 0.7038, 0.8329, 0.9348], ["O", 0.8647, 0.0874, 0.6739], ["Tm", 0.619, 0.4886, 0.0258], ["O", 0.004, 0.5243, 0.2623], ["N", 0.7996, 0.4698, 0.1081], ["Tm", 0.3042, 0.7218, 0.3949], ["Tm", 0.1159, 0.4501, 0.4048], ["O", 0.3493, 0.1393, 0.7672], ["Al", 0.6957, 0.075, 0.6583], ["Tm", 0.1872, 0.5451, 0.9069], ["O", 0.1994, 0.8851, 0.3935], ["O", 0.4094, 0.546, 0.5951], ["Al", 0.4956, 0.2406, 0.1228], ["Al", 0.3964, 0.6822, 0.6721], ["Tm", 0.3743, 0.549, 0.1638], ["Tm", 0.3773, 0.3107, 0.882], ["N", 0.5292, 0.395, 0.1883], ["N", 0.2528, 0.7246, 0.9709], ["Tm", 0.3065, 0.0252, 0.3154], ["O", 0.0671, 0.2222, 0.7025], ["O", 0.466, 0.3394, 0.7029], ["N", 0.0332, 0.3006, 0.1259], ["Al", 0.1202, 0.2209, 0.5538], ["O", 0.8894, 0.2383, 0.8947], ["O", 0.0064, 0.579, 0.7802], ["O", 0.7281, 0.9179, 0.6003], ["Tm", 0.7223, 0.3282, 0.2196], ["N", 0.6493, 0.1754, 0.54], ["Al", 0.2406, 0.7927, 0.12], ["N", 0.5458, 0.9557, 0.9311], ["O", 0.8348, 0.3332, 0.6745], ["Al", 0.0716, 0.9401, 0.4687], ["N", 0.4219, 0.1849, 0.264], ["O", 0.412, 0.7741, 0.5484], ["O", 0.6796, 0.8732, 0.1167], ["Tm", 0.4481, 0.1843, 0.5908], ["Tm", 0.7324, 0.1279, 0.956], ["Al", 0.4272, 0.3381, 0.3159], ["Al", 0.6522, 0.6309, 0.7563], ["N", 0.3553, 0.9044, 0.1556], ["O", 0.4845, 0.3538, 0.4539], ["N", 0.512, 0.7017, 0.7874], ["Tm", 0.0865, 0.6713, 0.6111], ["O", 0.5279, 0.0155, 0.6804], ["Tm", 0.8209, 0.2654, 0.4881], ["Tm", 0.0044, 0.7048, 0.1665], ["O", 0.5301, 0.6562, 0.0742], ["O", 0.7962, 0.1753, 0.3205], ["Tm", 0.6269, 0.7477, 0.2583], ["Tm", 0.8673, 0.5159, 0.6647], ["N", 0.9866, 0.8299, 0.5522], ["O", 0.3144, 0.929, 0.8477], ["O", 0.247, 0.7055, 0.7272], ["O", 0.5665, 0.3347, 0.931], ["Tm", 0.5912, 0.1214, 0.365], ["Al", 0.9872, 0.1961, 0.0113], ["O", 0.0308, 0.5543, 0.0336], ["O", 0.1017, 0.1084, 0.9376], ["O", 0.6961, 0.6801, 0.429], ["O", 0.8523, 0.7466, 0.2747], ["Tm", 0.8459, 0.5667, 0.3683], ["O", 0.9512, 0.9826, 0.361], ["Al", 0.337, 0.4176, 0.6428], ["Tm", 0.8922, 0.8938, 0.7114], ["N", 0.0691, 0.8925, 0.8081], ["Tm", 0.8829, 0.6001, 0.9234], ["O", 0.1986, 0.6038, 0.4805], ["O", 0.435, 0.0428, 0.4592], ["O", 0.2626, 0.4376, 0.7739], ["Tm", 0.5439, 0.9015, 0.5299], ["Tm", 0.5257, 0.995, 0.1135], ["O", 0.8865, 0.7623, 0.0156], ["N", 0.6413, 0.928, 0.3471], ["Tm", 0.1667, 0.0611, 0.7549], ["N", 0.9629, 0.5403, 0.5141], ["Tm", 0.8214, 0.8456, 0.4438], ["O", 0.2561, 0.3092, 0.5571], ["O", 0.2861, 0.4143, 0.2848], ["O", 0.4713, 0.6383, 0.3264], ["O", 0.7836, 0.7217, 0.781], ["O", 0.0985, 0.8635, 0.1125], ["Tm", 0.0032, 0.1591, 0.2722], ["Al", 0.2059, 0.8096, 0.8377], ["Tm", 0.6461, 0.3494, 0.7575], ["Al", 0.4488, 0.0171, 0.8142], ["O", 0.6705, 0.1656, 0.7858], ["Al", 0.9651, 0.4465, 0.1291], ["N", 0.0263, 0.2695, 0.4319], ["Tm", 0.7936, 0.998, 0.2187], ["O", 0.6702, 0.5311, 0.6374], ["N", 0.3741, 0.1766, 0.0283], ["O", 0.225, 0.6756, 0.2187], ["Tm", 0.2359, 0.2953, 0.1408], ["Al", 0.9162, 0.2169, 0.745], ["O", 0.1782, 0.1094, 0.2021], ["Tm", 0.562, 0.5285, 0.4732], ["N", 0.901, 0.0815, 0.088], ["N", 0.299, 0.4366, 0.0226]]}, "run_times": ["r²SCAN and HSE06 on the channel's crystal in our DFT code (8 atoms): 26 s on 16 vCPUs (Intel Xeon).", "melt, quench and vibrations of the glass with PET-MAD, 6 runs (106 atoms): 1,789 to 2,173 s each on 4 vCPUs (AMD EPYC).", "r²SCAN relaxation of the glass in our DFT code, 6 runs (106 atoms): 152 to 330 s each on 16 vCPUs (AMD EPYC, Intel Xeon).", "levels of the glass in our DFT code, once with HSE06 and twice with dielectric-dependent PBE0, 6 runs (106 atoms): 190 to 588 s each on 16 vCPUs (AMD EPYC, Intel Xeon).", "melt and quench of the insulator on the channel with PET-MAD, 10 runs (224 atoms): 635 to 2,392 s each on 16 vCPUs (AMD EPYC, Intel Xeon).", "r²SCAN relaxation of the stack in our DFT code, 10 runs (224 atoms): 173 to 443 s each on 16 vCPUs (AMD EPYC, Intel Xeon)."]}